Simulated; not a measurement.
{"formula": "ErCr6Ge6", "space_group": "Amm2", "property": "Bader charges", "method": {"name": "r²SCAN, with Bader's analysis of the density", "program": "our DFT code", "known_error": "In our tests on ten compounds of lanthanides with 4f in the core, our DFT code's charge on the lanthanide was 0.03 to 0.08 e higher than VASP's, and no other element's differed by more."}, "notes": ["Sites are numbered by element in the order of the structure's list, and are given only where an element's atoms differ by 0.05 e or more.", "A Bader charge is not an oxidation state: in a salt it's usually smaller, and in an alloy it also counts how the atoms share the space.", "Our own script averages the atoms' charges, and gives any maximum of the density on a bond between two like atoms of a non-metal or metalloid to those atoms.", "Electrons between the atoms, as in an electride, count as an atom's unless the density has a maximum there.", "The remaining notes are on the crystal's structure and ground state.", "Er is calculated as trivalent, with its 4f electrons held in the core, so their moment and levels are left out. Its PAW file is pslibrary's, regenerated with an added f projector that was set by agreement with VASP.", "r²SCAN puts the magnetic metals Cr, Fe and Co too low in energy beside many of their compounds, so one that has been made can seem unstable, most of all where that element is among its competing phases.", "r²SCAN can give a metal moments that are too large, or that the real one lacks, and can choose the wrong order.", "r²SCAN's large moments on Cr made several metals' volumes over 5% too large in our tests."], "caution": "The crystal's structure or ground state is in some doubt; see the notes after the results.", "values": {"mean_charges_e": {"Er": 1.57, "Cr": 0.5, "Ge": -0.76}, "charges_of_unlike_sites_e": {"Ge1": -0.64, "Ge2": -1.08, "Ge3": -0.57}, "mean_basin_volumes_Å3": {"Er": 15.2, "Cr": 12.1, "Ge": 19.3}}, "structure": {"cell": {"a": 8.273, "b": 9.334, "c": 5.265}, "sites": [["Er", "2a", 0, 0, 0], ["Cr", "4c", 0.2526, 0, 0.4786], ["Cr", "8f", 0.2503, 0.2437, 0.2609], ["Ge", "4c", 0.3462, 0, 0.9788], ["Ge", "4d", 0, 0.1618, 0.5073], ["Ge", "4e", 0.5, 0.1646, 0.5134]], "relaxed_in": "r²SCAN", "starting_structure": "a calculated one from the Materials Project"}, "ground_state": {"method": "r²SCAN", "program": "our DFT code", "energy_above_hull_meV_per_atom": 6, "magnetic_order_without_4f_moments": "antiferromagnetic"}, "notes_on_the_results": {"notes": ["The remaining notes are on the crystal's structure and ground state.", "The crystal's relaxation began in space group P6/mmm with 13 atoms in the primitive cell, and didn't keep that symmetry.", "A non-collinear magnetic order, of which none was calculated, is likely to be lower."]}, "run_times": {"this_property": ["Our DFT code, r²SCAN single point with Bader charges (26 atoms, 224 k-points, spin-polarised): 2.5 min on 16 vCPUs (AMD EPYC)."]}}